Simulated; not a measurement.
{"formula": "HfNbSi2As2", "space_group": "P4mm", "property": "Bader charges", "method": {"name": "r²SCAN, with Bader's analysis of the density", "program": "our DFT code", "known_error": "In our tests on over 100 crystals, our DFT code's and VASP's mean charges of an element differed by 0.01 e in the median, and by about 0.3 e at most, in perchlorates, where our DFT code's match a calculation with all the electrons."}, "notes": ["Sites are numbered by element in the order of the structure's list, and are given only where an element's atoms differ by 0.05 e or more.", "A Bader charge is not an oxidation state: in a salt it's usually smaller, and in an alloy it also counts how the atoms share the space.", "Our own script averages the atoms' charges, and gives any maximum of the density on a bond between two like atoms of a non-metal or metalloid to those atoms.", "Electrons between the atoms, as in an electride, count as an atom's unless the density has a maximum there.", "The values leave out spin–orbit coupling."], "values": {"mean_charges_e": {"Hf": 1.63, "Nb": 1.2, "Si": -0.51, "As": -0.9}, "charges_of_unlike_sites_e": {"As1": -0.8, "As2": -1.01}, "mean_basin_volumes_Å3": {"Hf": 13.1, "Nb": 13.8, "Si": 16.6, "As": 20.6}}, "structure": {"cell": {"a": 3.541, "c": 8.085}, "sites": [["Hf", "1a", 0, 0, 0], ["Nb", "1b", 0.5, 0.5, 0.4819], ["Si", "2c", 0.5, 0, 0.7332], ["As", "1a", 0, 0, 0.3537], ["As", "1b", 0.5, 0.5, 0.1312]], "relaxed_in": "r²SCAN", "starting_structure": "a calculated one from the Open Quantum Materials Database"}, "ground_state": {"method": "r²SCAN", "program": "our DFT code", "energy_above_hull_meV_per_atom": 11, "magnetic_order": "none"}, "run_times": {"this_property": ["Our DFT code, r²SCAN single point with Bader charges (6 atoms, 864 k-points): 23 s on 4 vCPUs (AMD EPYC)."]}}